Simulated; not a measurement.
{"material": "amorphous SiO₂/largely crystalline HfO₂ with an oxide layer of 50% La and 50% Th", "family": "dipole layers between amorphous silica and largely crystalline hafnia", "design": {"dopant": "Th", "codopant": "La", "share": 50}, "added_cations_1e14_per_cm2": {"La": 3.63, "Th": 3.63}, "method": "Learned potentials made this structure. NEP89 quenched the two films, and PET-MAD relaxed them, and then, with every mass set to 25 u, melted the middle of the stack at 5000 K, held it at 3200 K for 4.5 ps, cooled it to 1400 K in 9 ps and then to 100 K, and relaxed it. r²SCAN at 500 eV (PAW, Γ point, dipole correction) then relaxed it for up to 12 steps, towards 0.12 eV/Å. Atoms tagged 0 stayed where the potentials put them, and those tagged 2 moved as one body. The undoped stacks' and crystalline oxides' values were calculated beforehand in the DFT code, with the same PAW files. A threshold shift is the vacuum step of a blank, which is the same stack with a layer of HfO₂, less this stack's.", "check_against_measurements": "This method missed its check: for six elements, differences between mean shifts were 0.32 V off, where 0.25 was allowed and predicting no change gives 0.44. That supports a large change's direction, and not its size. The other quantities are unchecked. No measured shift was compared for Th.", "limits": "There is no silicon channel, gate metal or fixed charge, and the layer was put at the interface by hand. The potentials have no explicit long-range electrostatics. PET-MAD's energies favour large dipoles more than r²SCAN's do, so it probably exaggerates differences between layers. The slab's free faces can set its gap. The melt's height is fixed by an assumed volume for each oxide, which the added thickness mostly repeats.", "note": "This is one small glass. Its step scatters from glass to glass by 0.6 to 1.2 V, depending on the layer, so only the mean of many is a prediction. A state's shares are as the DFT code divides it among the atoms, and another division would give other shares.", "zero_of_the_shifts": "The blank only adds HfO₂ to HfO₂, which should shift nothing, yet its vacuum step lies 0.26 ± 0.05 V from that of the stack with no layer, for an unknown cause. So the zero of these shifts is unsure by about that much, and those from the blank were mostly more negative than the measured ones.", "threshold_shift_of_all_cells_V": {"mean": -0.472, "standard_error": 0.069, "cells": 128, "mean_from_the_stack_with_no_layer": -0.207}, "r2SCAN": {"vacuum_step_hafnia_less_silica_eV": -0.983, "slab_gap_eV": 3.763, "highest_filled_state_shares": {"O": 0.95, "Si": 0.0, "Hf": 0.04, "Th": 0.0, "La": 0.0}, "lowest_empty_state_shares": {"O": 0.41, "Si": 0.01, "Hf": 0.24, "Th": 0.07, "La": 0.28}, "threshold_shift_V": -1.403, "largest_force_left_eV_per_angstrom": 0.088, "dopants": {"La": {"effective_coordination_number": 5.13, "oxygen_bond_angstrom": 2.399, "share_of_its_oxygens_on_Si": 0.3, "share_of_its_oxygens_on_Hf": 0.55}, "Th": {"effective_coordination_number": 5.05, "oxygen_bond_angstrom": 2.295, "share_of_its_oxygens_on_Si": 0.35, "share_of_its_oxygens_on_Hf": 0.45}}, "Si_O_Si_bridges": 43, "oxygens_on_one_Si": 10, "O_O_bonds": 0}, "structure_from_the_learned_potentials": {"cell_angstrom": [10.5, 10.5, 30.0], "elements": "O Si Si Si O O O Si O O O Si Si O Si O Si Si Si O Si O O Si O O O Si Si O O O O O Si O O Si O O Si O O O O Si O O Si O O O O Si O Si O O O Si Si O O Si O O O O O O O O Hf O O Hf O O O O Hf O O Hf Hf O Hf O O O Hf O Hf O O O O O Hf O Hf O O O Hf O O Hf O O Hf Hf O O Hf O O O O Hf Hf O O O O Hf O Hf O O Hf O O O Hf O O O Hf O Hf O O Hf O Th La La O Th O Th O O O La O La O O O O O Th O O", "tags": "1110001111100100011011100101100111000101100000110010101100000111001000012121221112122112221111122121211122121111212222112211112222121122222211211111111111111111111111", "positions_angstrom": [[3.269, 4.613, 12.503], [4.251, 3.767, 11.581], [6.344, 7.443, 9.303], [1.159, 3.825, 6.124], [6.919, 7.622, 6.139], [6.469, 1.469, 6.361], [10.176, 3.993, 10.038], [9.367, 2.672, 10.55], [1.407, 8.781, 13.295], [7.824, 0.403, 11.401], [5.812, 4.214, 11.576], [8.874, 3.632, 6.449], [10.361, 4.846, 8.624], [4.686, 0.539, 14.054], [3.841, 4.795, 5.927], [1.033, 4.197, 7.71], [7.846, 0.888, 7.038], [7.214, 1.126, 10.058], [4.675, 9.981, 10.072], [4.77, 3.497, 5.528], [6.764, 5.507, 11.686], [9.986, 1.266, 10.027], [10.082, 0.034, 12.923], [8.081, 8.376, 7.023], [1.217, 0.791, 8.36], [8.245, 5.047, 12.084], [1.856, 8.238, 7.541], [8.187, 6.269, 16.466], [0.45, 0.029, 9.55], [8.982, 2.022, 6.742], [10.392, 9.069, 8.993], [4.284, 2.232, 12.156], [5.466, 8.567, 10.067], [7.822, 0.849, 14.012], [2.26, 1.358, 7.258], [3.602, 4.779, 7.527], [3.718, 9.927, 8.751], [8.728, 0.883, 12.691], [2.317, 4.683, 5.335], [7.785, 2.665, 10.165], [3.811, 0.773, 12.717], [7.567, 8.204, 8.583], [1.594, 2.268, 6.109], [10.159, 4.002, 5.498], [4.715, 6.122, 5.606], [6.066, 3.047, 6.412], [5.623, 4.345, 14.465], [5.64, 0.799, 9.975], [0.318, 7.854, 8.017], [0.245, 6.421, 8.79], [1.245, 10.118, 10.893], [8.157, 9.908, 6.482], [2.2, 0.786, 13.05], [4.162, 3.597, 8.469], [0.7, 3.614, 15.18], [6.092, 5.894, 14.392], [7.372, 3.883, 5.887], [3.384, 2.216, 8.07], [7.768, 0.681, 8.624], [3.17, 9.232, 7.375], [5.41, 7.195, 6.616], [3.857, 3.86, 10.007], [6.863, 6.361, 10.341], [1.136, 10.141, 12.523], [5.585, 6.609, 8.131], [2.811, 0.039, 6.481], [3.98, 10.164, 11.519], [9.612, 7.793, 6.896], [8.996, 4.578, 7.772], [4.389, 8.449, 6.684], [5.712, 3.369, 7.983], [7.7, 5.958, 14.868], [4.35, 0.128, 24.236], [4.97, 6.708, 15.2], [5.822, 0.129, 22.851], [3.344, 0.24, 20.51], [3.057, 8.885, 24.608], [8.342, 7.127, 22.657], [9.575, 5.351, 16.616], [4.802, 3.666, 18.858], [0.642, 1.822, 19.306], [8.345, 3.628, 22.658], [7.213, 8.96, 21.054], [4.35, 3.628, 24.239], [6.934, 5.381, 23.143], [4.452, 8.966, 20.576], [8.616, 3.618, 20.526], [5.817, 7.129, 22.849], [0.251, 1.878, 24.659], [0.25, 8.879, 24.662], [6.029, 8.761, 19.358], [7.239, 5.304, 20.976], [5.942, 1.944, 19.143], [2.222, 6.404, 16.21], [9.738, 5.325, 20.516], [3.096, 0.129, 22.651], [5.498, 8.877, 24.664], [1.964, 8.908, 21.037], [9.602, 3.628, 24.24], [9.816, 10.498, 18.9], [1.683, 5.383, 23.137], [2.042, 5.442, 20.842], [7.185, 1.831, 20.929], [9.757, 8.914, 20.952], [1.687, 1.88, 23.136], [0.566, 7.132, 22.846], [6.936, 5.702, 17.298], [6.937, 1.878, 23.144], [1.945, 1.828, 20.987], [6.426, 1.516, 16.963], [6.121, 5.316, 19.212], [8.74, 7.1, 20.595], [5.822, 3.629, 22.852], [4.378, 0.548, 18.623], [1.686, 8.881, 23.135], [0.571, 0.13, 22.846], [0.248, 5.38, 24.662], [5.495, 5.38, 24.665], [5.923, 8.969, 17.287], [3.399, 3.658, 20.465], [9.6, 7.129, 24.239], [8.348, 0.122, 22.659], [2.205, 7.536, 18.873], [2.082, 3.315, 18.909], [4.525, 1.91, 20.726], [0.654, 8.956, 19.487], [3.094, 3.631, 22.655], [9.604, 0.126, 24.238], [8.308, 5.381, 24.613], [8.311, 1.881, 24.614], [8.535, 0.124, 20.589], [3.054, 5.385, 24.608], [0.534, 6.01, 13.868], [7.136, 0.038, 19.05], [6.935, 8.879, 23.142], [3.09, 7.138, 22.653], [0.569, 3.631, 22.847], [3.058, 1.882, 24.608], [4.347, 7.13, 24.237], [5.498, 1.878, 24.665], [3.369, 7.098, 20.53], [9.729, 1.863, 20.763], [8.308, 8.878, 24.615], [9.922, 3.21, 16.61], [1.905, 0.131, 19.002], [6.048, 2.2, 14.917], [2.853, 4.645, 14.694], [0.816, 5.494, 18.717], [7.288, 3.565, 19.028], [2.881, 1.017, 16.859], [0.639, 1.629, 17.126], [3.904, 7.76, 16.843], [4.772, 7.042, 18.858], [2.509, 9.411, 16.228], [4.548, 5.391, 20.683], [7.84, 10.029, 16.853], [3.77, 2.624, 15.724], [0.645, 7.834, 15.13], [8.455, 3.081, 15.344], [10.025, 7.404, 18.93], [9.353, 2.439, 12.223], [8.673, 7.841, 16.361], [9.898, 3.388, 18.683], [9.532, 4.537, 13.738], [7.278, 7.203, 19.266], [6.15, 6.443, 12.871]]}, "structure_after_r2SCAN": {"cell_angstrom": [10.5, 10.5, 30.0], "elements": "O Si Si Si O O O Si O O O Si Si O Si O Si Si Si O Si O O Si O O O Si Si O O O O O Si O O Si O O Si O O O O Si O O Si O O O O Si O Si O O O Si Si O O Si O O O O O O O O Hf O O Hf O O O O Hf O O Hf Hf O Hf O O O Hf O Hf O O O O O Hf O Hf O O O Hf O O Hf O O Hf Hf O O Hf O O O O Hf Hf O O O O Hf O Hf O O Hf O O O Hf O O O Hf O Hf O O Hf O Th La La O Th O Th O O O La O La O O O O O Th O O", "tags": "1110001111100100011011100101100111000101100000110010101100000111001000012121221112122112221111122121211122121111212222112211112222121122222211211111111111111111111111", "positions_angstrom": [[3.317, 4.651, 12.418], [4.335, 3.793, 11.569], [6.345, 7.447, 9.292], [1.159, 3.825, 6.124], [6.919, 7.622, 6.139], [6.469, 1.469, 6.361], [10.196, 3.99, 10.029], [9.363, 2.68, 10.531], [1.567, 8.96, 13.321], [7.824, 0.439, 11.416], [5.887, 4.253, 11.577], [8.874, 3.632, 6.449], [10.361, 4.846, 8.624], [4.592, 0.656, 14.174], [3.841, 4.795, 5.927], [1.033, 4.197, 7.71], [7.846, 0.888, 7.038], [7.213, 1.138, 10.052], [4.676, 9.982, 10.085], [4.77, 3.497, 5.528], [6.865, 5.535, 11.594], [9.974, 1.27, 10.009], [10.121, 0.09, 12.92], [8.081, 8.376, 7.023], [1.217, 0.791, 8.36], [8.337, 5.058, 11.976], [1.856, 8.238, 7.541], [8.395, 6.544, 16.234], [0.443, 0.033, 9.542], [8.982, 2.022, 6.742], [10.392, 9.069, 8.993], [4.461, 2.282, 12.224], [5.464, 8.557, 10.079], [7.871, 0.918, 14.01], [2.26, 1.358, 7.258], [3.602, 4.779, 7.527], [3.718, 9.927, 8.751], [8.768, 0.937, 12.673], [2.317, 4.683, 5.335], [7.783, 2.678, 10.141], [3.839, 0.848, 12.748], [7.567, 8.204, 8.583], [1.594, 2.268, 6.109], [10.159, 4.002, 5.498], [4.715, 6.122, 5.606], [6.066, 3.047, 6.412], [5.777, 4.653, 14.372], [5.646, 0.793, 9.957], [0.318, 7.854, 8.017], [0.245, 6.421, 8.79], [1.26, 10.144, 10.875], [8.157, 9.908, 6.482], [2.208, 0.978, 12.932], [4.162, 3.597, 8.469], [0.91, 3.838, 15.01], [6.267, 6.184, 14.227], [7.372, 3.883, 5.887], [3.384, 2.216, 8.07], [7.768, 0.681, 8.624], [3.17, 9.232, 7.375], [5.41, 7.195, 6.616], [3.906, 3.823, 10.013], [6.941, 6.307, 10.208], [1.187, 10.25, 12.499], [5.585, 6.609, 8.131], [2.811, 0.039, 6.481], [4.035, 10.22, 11.564], [9.612, 7.793, 6.896], [8.996, 4.578, 7.772], [4.389, 8.449, 6.684], [5.712, 3.369, 7.983], [7.885, 6.24, 14.647], [4.821, 0.478, 24.022], [5.161, 7.063, 14.976], [6.294, 0.479, 22.637], [3.781, 0.574, 20.296], [3.529, 9.235, 24.394], [8.814, 7.477, 22.442], [9.762, 5.606, 16.374], [5.206, 4.01, 18.658], [1.063, 2.173, 19.136], [8.817, 3.978, 22.443], [7.662, 9.303, 20.818], [4.822, 3.978, 24.024], [7.406, 5.731, 22.928], [4.906, 9.317, 20.366], [9.035, 3.96, 20.301], [6.289, 7.479, 22.634], [0.722, 2.228, 24.445], [0.722, 9.229, 24.447], [6.463, 9.088, 19.14], [7.676, 5.644, 20.761], [6.329, 2.273, 18.908], [2.462, 6.578, 16.238], [10.159, 5.675, 20.305], [3.568, 0.479, 22.436], [5.969, 9.227, 24.45], [2.415, 9.262, 20.827], [10.073, 3.978, 24.025], [10.28, 10.878, 18.76], [2.155, 5.733, 22.922], [2.482, 5.784, 20.647], [7.624, 2.166, 20.686], [10.202, 9.245, 20.745], [2.159, 2.23, 22.921], [1.038, 7.481, 22.632], [7.116, 6.057, 17.063], [7.409, 2.228, 22.93], [2.397, 2.177, 20.784], [6.62, 1.851, 16.714], [6.516, 5.636, 19.032], [9.175, 7.45, 20.358], [6.293, 3.979, 22.637], [4.754, 0.883, 18.416], [2.158, 9.231, 22.92], [1.042, 0.48, 22.631], [0.72, 5.73, 24.447], [5.967, 5.73, 24.45], [6.157, 9.275, 17.062], [3.825, 3.989, 20.261], [10.071, 7.479, 24.024], [8.82, 0.472, 22.444], [2.645, 7.862, 18.707], [2.492, 3.673, 18.726], [4.97, 2.245, 20.514], [1.079, 9.302, 19.286], [3.566, 3.981, 22.44], [10.076, 0.476, 24.023], [8.78, 5.731, 24.398], [8.782, 2.231, 24.399], [8.959, 0.478, 20.355], [3.526, 5.734, 24.393], [0.754, 6.224, 13.793], [7.552, 0.366, 18.771], [7.407, 9.229, 22.927], [3.562, 7.488, 22.438], [1.041, 3.981, 22.632], [3.53, 2.231, 24.393], [4.818, 7.48, 24.022], [5.97, 2.228, 24.45], [3.809, 7.43, 20.35], [10.164, 2.226, 20.593], [8.78, 9.228, 24.4], [10.17, 3.449, 16.456], [2.321, 0.478, 18.812], [6.129, 2.499, 14.713], [3.018, 4.92, 14.615], [1.24, 5.805, 18.53], [7.704, 3.899, 18.778], [3.194, 1.203, 16.642], [1.012, 1.954, 16.942], [4.182, 8.001, 16.744], [5.191, 7.368, 18.706], [2.643, 9.567, 16.222], [4.986, 5.716, 20.509], [8.003, 10.332, 16.439], [4.017, 2.944, 15.577], [0.81, 7.99, 15.172], [8.709, 3.272, 15.161], [10.453, 7.764, 18.675], [9.361, 2.471, 12.197], [8.906, 8.104, 16.12], [10.301, 3.724, 18.499], [9.751, 4.74, 13.602], [7.711, 7.525, 19.023], [6.29, 6.608, 12.669]]}, "run_times": ["melt and quench of 2 cells with the learned potential PET-MAD, 64 runs (166 atoms): 2,621 to 6,286 s each on 4 vCPUs (AMD EPYC, Intel Xeon).", "r²SCAN relaxation, 128 runs (166 atoms): 142 to 2,035 s each on 16 vCPUs (AMD EPYC, Intel Xeon).", "HSE06 single point, 4 runs (166 atoms): 445 to 639 s each on 16 vCPUs (AMD EPYC)."]}